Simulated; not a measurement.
{"formula": "LiBi3O4Br2", "space_group": "Amm2", "property": "refractive index and optical absorption", "method": {"name": "r²SCAN by independent particles, moved to HSE06's gap, without excitons, local fields, phonons or spin–orbit coupling", "program": "dft", "known_error": "In our tests on 54 crystals with direct gaps over 1.2 eV, it missed the refractive index measured below the gap by 3% on average, while Abbe numbers were about a quarter too high, and absorption near the edge was often only half the measured."}, "notes": ["If p, d or f levels of Bi form a band edge, spin–orbit coupling mixes them, which can brighten a weak or forbidden transition, though not one that parity forbids.", "The onsets share the error of HSE06's gap. In our tests on 56 compounds of Tl, Pb or Bi, HSE06 without spin–orbit coupling missed the measured gap by 0.5 eV on average, and was usually too wide.", "Coordinates of k are in the reciprocal axes of the conventional cell.", "The remaining notes are on the crystal's structure and ground state.", "With spin–orbit coupling a gap in r²SCAN is usually too narrow, so it needn't be nearer the real one than the gap without."], "caution": "Some of these results are doubtful; see the notes after them.", "values": {"refractive_index_at_long_wavelengths": 2.25, "electronic_permittivity": 5.05, "refractive_index_at_589_nm": 2.34, "refractive_index_at_589_nm_by_polarisation": {"along a": 2.38, "along b": 2.39, "along c": 2.25}, "birefringence_at_long_wavelengths": 0.12, "birefringence_at_589_nm": 0.137, "abbe_number": 19, "onset_of_direct_absorption_at_1_per_μm_eV": 4.13, "onset_above_band_gap_eV": 0.79, "onset_of_direct_absorption_at_10_per_μm_eV": 4.34, "direct_absorption_at_589_nm_per_μm": 0, "efficiency_of_an_ideal_solar_cell_0.5_μm_thick_by_direct_absorption_percent": 0.0}, "structure": {"cell": {"a": 5.504, "b": 5.509, "c": 12.66}, "sites": [["Li", "2a", 0, 0, 0], ["Bi", "2a", 0, 0, 0.3612], ["Bi", "2b", 0.5, 0, 0.5428], ["Bi", "2b", 0.5, 0, 0.8637], ["O", "8f", 0.2531, 0.2463, 0.4517], ["Br", "2a", 0, 0, 0.7105], ["Br", "2b", 0.5, 0, 0.2019]], "relaxed_in": "r²SCAN", "starting_structure": "a calculated one from the Materials Project"}, "ground_state": {"method": "r²SCAN", "program": "dft", "energy_above_hull_meV_per_atom": 0, "magnetic_order": "none"}, "notes_on_the_results": {"notes": ["Every transition is moved up by 0.63 eV, which makes the least direct gap 4.00 eV, as in HSE06. The band gap in HSE06 is 3.34 eV, and without phonons nothing is absorbed between the two.", "The transition across r²SCAN's least direct gap, at the zone-boundary point k = (0, 0, 1), is forbidden or nearly so: its Kane energy 2|p|²/m is under 0.01 eV. The first transition at that point whose mean Kane energy is 1 eV or more lies 0.20 eV higher.", "The polarisations' onsets lie close together: their spread, from where one reaches 1 per μm to where all do, is 0.07 eV.", "Up to 11 eV, the mean ε₂, smoothed by 0.1 eV, has a peak of 9.0 at 6.5 eV.", "Spin–orbit coupling, which is left out, narrows the least direct gap by 0.59 eV, and may move the onsets by as much. A solar cell's efficiency could be far from this one.", "The remaining notes are on the crystal's structure and ground state.", "Without spin–orbit coupling, a wide gap in r²SCAN of an oxide of Bi is typically within about 10% of the measured edge of absorption."]}, "run_times": {"this_property": ["HSE06 single point with band energies (10 atoms, 48 k-points, bands at 4 k-points): 9 s on 16 vCPUs (AMD EPYC).", "r²SCAN single point with independent-particle optics (10 atoms, 96 k-points, 48-point k-mesh for the optics, 81 bands, k·p interpolation between the k-points): 73 s on 4 vCPUs (Intel Xeon).", "r²SCAN single point with independent-particle optics (10 atoms, 96 k-points, 1 k-point for the optics, 19 empty bands): 21 s on 4 vCPUs (Intel Xeon).", "Together these used 8.7 vCPU-minutes."]}}